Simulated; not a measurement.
{"formula": "CuMgRhF6", "space_group": "P4_2nm", "property": "lattice thermal conductivity", "of": {"temperature_K": 300}, "method": {"name": "the phonons' Boltzmann equation with three-phonon, four-phonon and isotope scattering, and wave-like tunnelling between branches, on forces from r²SCAN", "program": "The DFT code, phono3py 4.13 and FourPhonon 1.3, with our own scripts for the force constants", "known_error": "In our test of r²SCAN near 300 K on 44 crystals that are bonded in three dimensions, it lay typically 13% above single crystals' measured values and 50% above polycrystals', and one in ten was off by a factor of 2."}, "notes": ["The crystal is taken as perfectly ordered, and any mixing of its elements on one kind of site, as in a solid solution, would usually lower the conductivity, and greatly if their masses differ widely.", "The conductivity is a mean over directions, for the perfect lattice as it is at 0 K, whether or not that survives to this temperature.", "The force constants were fitted to the forces in 78 randomly displaced supercells, with Born charges found by perturbation theory with r²SCAN.", "The strongest bonds set the cubic forces' share, which says little of a loosely held atom.", "The carriers' medians are weighted by the heat that each mode carries, and that of the free path needn't be the product of the other two. These medians follow whichever modes still carry the heat, so more scattering can raise them.", "Branches are counted from the lowest at each wavevector.", "The phonons' mesh has 405 wavevectors, and a listed mode's share of the heat is that of all its equivalent wavevectors together. The modes nearest Γ also stand for the longer waves that the mesh misses, so their shares, and those of the lowest frequencies, depend on the mesh.", "Tunnelling between branches is in the conductivity, and is left out of the shares of the heat and of the medians.", "An element's sites are numbered in the order in which the structure lists them.", "Wavevectors q are in the reciprocal axes of the conventional cell.", "The remaining notes are on the crystal's structure and ground state.", "r²SCAN puts Cu's and Ag's filled d levels too high, so such a compound's gap is typically 1 to 2 eV too narrow, and can close."], "structure": {"cell": {"a": 4.743, "c": 9.465}, "sites": [["Cu", "2a", 0, 0, 0], ["Mg", "2a", 0, 0, 0.3308], ["Rh", "2a", 0, 0, 0.6656], ["F", "4c", 0.1903, 0.1903, 0.4995], ["F", "4c", 0.1988, 0.1988, 0.1718], ["F", "4c", 0.2032, 0.2032, 0.8253]], "relaxed_in": "r²SCAN", "starting_structure": "a calculated one from the Alexandria database"}, "values": {"conductivity_W_per_m_K": 3.1, "conductivity_by_axis_W_per_m_K": {"a": 3.2, "b": 3.2, "c": 3.0}, "isotopically_pure_conductivity_W_per_m_K": 3.1, "conductivity_in_100_nm_grains_W_per_m_K": 2.6, "conductivity_by_axis_within_one_100_nm_grain_W_per_m_K": {"a": 2.6, "b": 2.6, "c": 2.4}, "frequency_below_which_heat_is_carried_in_100_nm_grains_cm-1": {"50%": 63, "90%": 157}, "percent_of_heat_by_the_lowest_three_branches_in_100_nm_grains": 62, "lattice_thermal_diffusivity_mm2_per_s": 1.0, "isochoric_heat_capacity_MJ_per_m3_K": 2.99, "heat_carriers": {"median_free_path_nm": 17, "median_speed_km_per_s": 2.4, "median_lifetime_ps": 5.6, "percent_of_heat_capacity_that_carries_half_the_heat": 0.88}, "frequency_below_which_heat_is_carried_cm-1": {"50%": 56, "90%": 131}, "percent_of_heat_by_frequency_cm-1": {"0 to 20": 8, "20 to 40": 22, "40 to 60": 27, "60 to 80": 14, "80 to 100": 12, "100 to 120": 6, "120 to 140": 2, "140 to 160": 2, "160 to 180": 2, "180 to 200": 1, "over 200": 5}, "percent_of_heat_by_branch": {"1": 29, "2": 21, "3": 20, "4": 6, "5": 2, "6": 7, "7 to 54": 16}, "modes_that_carry_the_most_heat": [{"branch": 3, "at": "q = (1/9, 0, 0)", "equivalent_wavevectors": 4, "frequency_cm-1": 39, "speed_km_per_s": 4.8, "lifetime_ps": 14, "percent_of_heat": 4.5}, {"branch": 3, "at": "q = (1/9, 0, 1/5)", "equivalent_wavevectors": 8, "frequency_cm-1": 56, "speed_km_per_s": 5.0, "lifetime_ps": 6.7, "percent_of_heat": 4.0}, {"branch": 1, "at": "q = (1/9, 0, 1/5)", "equivalent_wavevectors": 8, "frequency_cm-1": 25, "speed_km_per_s": 2.4, "lifetime_ps": 29, "percent_of_heat": 3.8}, {"branch": 3, "at": "q = (0, 0, 1/5)", "equivalent_wavevectors": 2, "frequency_cm-1": 42, "speed_km_per_s": 5.8, "lifetime_ps": 18, "percent_of_heat": 3.7}, {"branch": 1, "at": "q = (1/9, 0, 0)", "equivalent_wavevectors": 4, "frequency_cm-1": 18, "speed_km_per_s": 2.4, "lifetime_ps": 40, "percent_of_heat": 3.2}, {"branch": 2, "at": "q = (1/9, 0, 1/5)", "equivalent_wavevectors": 8, "frequency_cm-1": 34, "speed_km_per_s": 3.3, "lifetime_ps": 10, "percent_of_heat": 2.7}, {"branch": 1, "at": "q = (2/9, 1/9, 1/5)", "equivalent_wavevectors": 16, "frequency_cm-1": 41, "speed_km_per_s": 2.6, "lifetime_ps": 10, "percent_of_heat": 2.4}, {"branch": 2, "at": "q = (1/9, 0, 0)", "equivalent_wavevectors": 4, "frequency_cm-1": 30, "speed_km_per_s": 3.7, "lifetime_ps": 12, "percent_of_heat": 2.3}], "heat_capacity_weighted_anharmonic_linewidth_percent_of_frequency": 3.6, "cubic_forces_at_classical_thermal_displacements_percent_of_harmonic": 21, "four_phonon_percent_of_heat_carrying_phonons_scattering": 10, "tunnelling_percent_of_conductivity": 17}, "ground_state": {"method": "r²SCAN", "program": "dft", "energy_above_hull_meV_per_atom": 109, "magnetic_order": "none"}, "notes_on_the_results": {"notes": ["The conductivity would be 9% higher without four-phonon scattering, and unchanged in the relaxation-time approximation.", "Our own correction for the longest sound waves, which phono3py's mesh samples poorly, gives 12% of the conductivity.", "The grains' walls are taken to scatter every phonon. The conductivity in grains includes 0.52 W/(m K) of tunnelling, which was calculated again with the walls' scattering added to the modes' widths. The values by axis within one grain include tunnelling.", "Tunnelling isn't calculated again for the mean values without four-phonon scattering and with one isotope of each element, but is held at 0.52 W/(m K).", "By the fitted force constants, the lowest optical mode at Γ is 58 cm⁻¹, moving the atoms mostly perpendicular to c, with 100% of its kinetic energy on F (37% on F3 and 36% on F2); and the lowest mode of the waves that double the cell, at Z, is 40 cm⁻¹, moving the atoms mostly perpendicular to c, with 34% of its kinetic energy on F (12% on F2 and 12% on F3), 30% on Rh and 30% on Cu. Under 40 cm⁻¹ the fit can be off by tens of cm⁻¹, and can hide a weak instability. A mode can be low because its atoms are heavy, so these shares needn't show which atom is held most loosely.", "A separate calculation of its harmonic spectrum, by frozen waves, found no imaginary mode at its own wavevectors."]}, "run_times": {"this_property": ["Drawing of randomly displaced supercells: 2 s on 4 vCPUs (AMD EPYC).", "r²SCAN single point, 82 runs: from 9 s (54 atoms, 12 k-points) to 59 s (90 atoms, 3×3×3 k-mesh) on 16 vCPUs, summing to 25 min.", "r²SCAN DFPT permittivity and Born charges with their ground state (18 atoms, 192 k-points, further k-points of its own for the field's response): 2.1 min on 16 vCPUs (Intel Xeon).", "phono3py and FourPhonon, phonon Boltzmann transport with three-phonon scattering and randomly sampled four-phonon processes, after a fit of force constants to given forces (18 atoms, 405 three-phonon q-points): 3.5 min on 16 vCPUs (AMD EPYC).", "Together these used 8.0 vCPU-hours."]}}